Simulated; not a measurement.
{"formula": "FeSbSe", "space_group": "P2_1/c", "property": "core-level shift in X-ray photoemission", "of": {"line": "Se 3d", "reference": "2H-NbSe₂, in space group 194"}, "method": {"name": "r²SCAN without spin–orbit coupling, with a core electron taken out of one atom in a supercell of 48 atoms, and the valence electrons relaxed (ΔSCF). Our own script subtracts the reference crystal's result", "program": "VASP 6.6.1, with our DFT code and pydefect 0.10.1 for a charged supercell's images", "known_error": "In our tests on 31 lines of mostly covalent crystals with a gap and no oxygen or halogen, it missed the measured shifts by 0.3 eV on average, usually too high, and by about 0.9 in diamond, AlN and ZnS, while in ionic oxides most shifts were about 1 eV too high."}, "notes": ["The hole leaves the supercell charged. The screening part includes a correction of +0.09 eV for its periodic images, with the electrons' permittivity of 23.0 to 24.2 that our DFT code gives in r²SCAN.", "Counted from the valence band's top, as the known error's measurements of such crystals are too, a shift tells as much of that top as of the atom's charge. Counted from the Fermi level, as most spectra are, the line would lie higher by up to that top's real distance from the conduction band. The top is r²SCAN's, whose error differs between kinds of state, so a small shift between two crystals with unlike tops may be the functional's.", "If the valence band's top is mainly of the p states of Sb, spin–orbit coupling would raise it, and the shift with it, by tenths of an eV.", "A positive shift is a higher binding energy than the reference's. The initial-state part is from the level's depth in the ground state, and the screening part is positive where the hole is screened less well than in the reference. Satellites, vibrations and surfaces are left out.", "The level's depth is from the crystal's own cell, and the screening part from two runs of the supercell with the same settings, with the hole and without. There the hole's atom is a species of its own, and the others may have softer PAW files.", "The reference was calculated at its measured structure."], "caution": "The crystal's structure or ground state is in some doubt; see the notes after the results.", "values": {"binding_energy_from_the_valence_band_top_eV": 54.27, "binding_energy_shift_eV": 1.17, "initial_state_part_eV": 1.1, "screening_part_eV": 0.07, "counted_from": "the valence band's top", "reference_counted_from": "the Fermi level"}, "structure": {"cell": {"a": 6.205, "b": 6.099, "c": 6.211, "beta": 113.35}, "sites": [["Fe", "4e", 0.2096, 0.0089, 0.202], ["Sb", "4e", 0.3569, 0.638, 0.1248], ["Se", "4e", 0.1461, 0.1376, 0.8278]], "relaxed_in": "r²SCAN", "starting_structure": "a calculated one from the Materials Project"}, "ground_state": {"method": "r²SCAN", "program": "our DFT code", "energy_above_hull_meV_per_atom": 137, "magnetic_order": "none"}, "notes_on_the_results": {"notes": ["The remaining notes are on the crystal's structure and ground state.", "Without spin–orbit coupling, a narrow gap in r²SCAN of a compound of Sb, Te, Hg or Tl can be too wide as well as too narrow."]}, "run_times": {"this_property": ["Our DFT code, r²SCAN DFPT permittivity and Born charges with their ground state (12 atoms, 150 k-points, further k-points of its own for the field's response): 59 s on 16 vCPUs (AMD EPYC).", "pydefect, image-charge correction: 2 s on 4 vCPUs (AMD EPYC).", "Its runs, timed or not, include those on its reference."]}}